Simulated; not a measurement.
{"film": "amorphous CaMgSi₂O₆", "guest": "Ni", "charge": "+1", "method": "Plane-wave PAW DFT in our DFT code, at Γ, in fixed periodic cells with one added atom of the guest. Many starts were proposed by a learned potential, and r²SCAN found every structure here, with a cutoff of 330 eV, coarse grids and a held total spin. Energies are single points at those structures, with a free spin and the program's search for lower electronic states, in r²SCAN, r²SCAN+rVV10 and PBEsol at 570 eV, and in HSE06 and DD-PBE0 at 510 eV. (The cutoffs are smooth, and the program's warnings quote their upper ends, 10% higher.) Another method may prefer another site, spin or path than r²SCAN's. DD-PBE0 is PBE0 with 1/ε∞ of exact exchange, here 0.38. A full shell with a wide gap was tested for a magnetic state only in r²SCAN. There is no spin–orbit coupling, and no thermal or zero-point term. A cell's highest filled and lowest empty Kohn–Sham levels are given where they lie at the guest, shifted for its images, which can put them outside the gap.", "cells": "The film is modelled by 6 periodic cells, with no surface, which were chosen from 8 for a low energy, a wide gap and few dangling bonds. First the learned potential PET-MAD-S 1.6 quenched them from the melt at a median rate of about 70 K/ps, with springs to keep hot anions from pairing. r²SCAN, in an earlier build of our DFT code, then aged each by keeping whichever of over 100 local disturbances lowered it, and r²SCAN+rVV10 relaxed it to zero stress. This record uses 2 of them.", "check_against_measurements": "This film and charge haven't been checked. In the method's main check, which it missed, singly charged ions' barriers in SiO₂ and As₂Se₃ were about a quarter too low. Six looser comparisons were from 56% too low to 31% too high, and four disputed or doubtful measurements were missed by factors of 2 to 9.", "known_errors": "Cells' barriers scatter by a median 21% of their mean. A missed chain leaves a barrier too high, and a missed site too low. Searched twice as hard from another seed, 11 barriers under 2.8 eV moved by a mean of 7% (37% at worst). Higher ones are usually too high: 11 moved by a mean of 12% (39% at worst), mostly downwards. The RPA, at r²SCAN's structures, differed from 113 full shells' barriers by a mean of 4%, and VASP's r²SCAN from 14 barriers by 1%. In cells four times as large, 9 barriers at charge +1 moved by a mean of 1.4%, and 3 other saddles weren't found again. Real films have rarer and deeper traps, and other defects, than a few small cells do.", "film_alone": {"atoms_in_a_cell": {"Ca": 11, "Mg": 11, "O": 66, "Si": 22}, "density_g_per_cm3": 2.88, "r²SCAN_permittivity_at_Γ_as_a_median_of_three_cells": {"static": 7.91, "optical": 2.63}, "gap_at_Γ_eV": {"r²SCAN": 4.8, "r²SCAN+rVV10": 4.7, "PBEsol": 4.13, "HSE06": 5.9, "DD-PBE0": 7.95}}, "definitions": "A cell's barrier is the highest top on the lowest chain of hops found that takes the guest from its lowest site to a site at least 10 Å away, and counts from the lowest site. The search, in r²SCAN, pulled the guest from the low sites in many directions, ran elastic bands between some of them, converged the saddles that mattered, and relaxed to both sides of each. The other methods were run only at the first site and r²SCAN's one or two highest tops, so they can miss their own highest. It's that atom's own barrier, with no field and no other defect. The charge is the whole cell's, and the barrier has no correction for its images. The film's strain energy is that of its atoms as they stand, with the guest taken away, over the untouched film. Its lasting change compares the last site with the first, each emptied and relaxed. Two of the film's atoms count as bonded up to 0.33 Å over their covalent radii's sum, unless both are Si, Ge, B or P and they share two or more N, O or C neighbours. A bond is listed as broken or made only if their distance also changes by over 0.5 Å, and a metal's contacts with metals, Si or Ge aren't listed.", "this_charge's_mean_energy_over_the_stablest_at_mid-gap_eV": {"HSE06": 0.55}, "mean_barrier_eV": {"r²SCAN": 1.33, "r²SCAN+rVV10": 1.34, "PBEsol": 1.17, "HSE06": 1.33, "DD-PBE0": 1.31}, "methods_spread_percent_of_r²SCAN's": 13, "methods_agree_on_the_cells'_order": true, "rates": {"about": "log₁₀ of the rate a second of such a move, from each method's mean barrier, with an assumed prefactor of 10¹³ a second, no field, and the film and the charge unchanged. An error of 0.2 eV is 1.5 powers of ten at 400 °C.", "100 °C": {"r²SCAN": -5.0, "r²SCAN+rVV10": -5.1, "PBEsol": -2.8, "HSE06": -5.0, "DD-PBE0": -4.7, "r²SCAN's_slowest_and_fastest_cells": [-6.2, -3.7]}, "400 °C": {"r²SCAN": 3.0, "r²SCAN+rVV10": 3.0, "PBEsol": 4.2, "HSE06": 3.0, "DD-PBE0": 3.2, "r²SCAN's_slowest_and_fastest_cells": [2.3, 3.7]}}, "by_cell": {"cell 1": {"search": "377 pulls and 14 bands met 130 sites and 31 converged saddles, in 11,043 force calls, of which the last 3,911 gained little or nothing.", "barrier_eV": {"r²SCAN": 1.24, "r²SCAN+rVV10": 1.23, "PBEsol": 1.08, "HSE06": 1.29, "DD-PBE0": 1.29}, "r²SCAN": {"lowest_site": {"film's_bonds_changed": {"broken": {"Ca–O": 3}, "made": {"Ca–O": 3}}, "neighbours_Å": "O 1.93, O 2.00, O 2.02", "guest's_Bader_charge_e": 0.71, "cell's_moment_μB": 1.0, "guest's_Hirshfeld_moment_μB": 0.95, "highest_filled_level": {"over_the_film's_valence_edge_eV": 2.72, "share_on_the_guest": 0.87}, "film's_strain_energy_eV": 1.31, "atoms_within_3.6_Å_of_the_guest_xyz": "O -0.97 0.60 -1.56; O 0.29 -0.53 1.91; O 1.89 0.72 0.00; Ca -0.43 2.71 -0.95; Si -1.05 -0.11 2.75; O 0.25 2.65 1.28; O -0.17 -2.98 -0.09; Si 2.94 -0.26 -0.69; O -1.84 1.20 2.19; Si -1.60 -0.35 -2.66; Ca 1.93 1.37 2.14; Ca 1.48 -2.57 1.37; O -1.72 -1.90 -2.16; O 2.81 -1.81 -0.31; Si -0.48 -2.90 -1.65; O 2.68 -0.21 -2.36"}, "highest_top": {"distance_from_the_lowest_site_Å": 9.3, "film's_bonds_changed_since_then": {"broken": {"Ca–O": 6, "Mg–O": 1}, "made": {"Ca–O": 5, "Mg–O": 1}}, "neighbours_Å": "O 1.84, O 1.84, Ca 2.74", "guest's_Bader_charge_e": 0.67, "cell's_moment_μB": 1.0, "guest's_Hirshfeld_moment_μB": 0.96, "highest_filled_level": {"over_the_film's_valence_edge_eV": 1.82, "share_on_the_guest": 0.84}, "lowest_empty_level": {"over_the_film's_valence_edge_eV": 3.38, "share_on_the_guest": 0.8}, "film's_strain_energy_eV": 1.88, "atoms_within_3.6_Å_of_the_guest_xyz": "O 0.45 1.53 -0.91; O 0.37 -1.79 0.21; O -2.41 0.35 -0.66; Mg 0.27 0.44 -2.57; Ca -2.12 0.84 1.52; O 1.14 -0.11 2.51; O -0.01 -1.59 -2.36; Si 0.17 -2.66 -1.15; Mg 0.55 -2.05 2.07; Si 2.54 0.58 2.04; O 3.23 -0.19 0.75; Si 0.57 3.10 -1.20; O 2.20 2.13 1.56"}, "hops": [{"top_eV": 0.28, "neighbours_at_the_top_Å": "O 1.97, O 1.99, O 2.09", "next_site_eV": 0.11, "neighbours_there_Å": "O 1.94, O 1.96, O 2.08", "guest_moves_Å": 0.2, "film's_largest_move_Å": 1.0, "lesser_sites_passed": 2}, {"top_eV": 0.55, "neighbours_at_the_top_Å": "O 1.92, O 1.99, O 2.46", "next_site_eV": 0.34, "neighbours_there_Å": "O 1.92, O 2.02, O 2.03", "guest_moves_Å": 2.0, "film's_largest_move_Å": 0.4, "lesser_sites_passed": 1}, {"top_eV": 0.64, "neighbours_at_the_top_Å": "O 1.89, O 1.97", "next_site_eV": 0.1, "neighbours_there_Å": "O 1.96, O 2.03, O 2.15", "guest_moves_Å": 2.4, "film's_largest_move_Å": 1.6, "lesser_sites_passed": 2}, {"top_eV": 1.18, "neighbours_at_the_top_Å": "O 2.03, O 2.14, O 2.20, O 2.43, Si 2.47", "next_site_eV": 0.51, "neighbours_there_Å": "O 1.96, O 1.98, O 2.17, O 2.22", "guest_moves_Å": 3.8, "film's_largest_move_Å": 0.5, "lesser_sites_passed": 2}, {"top_eV": 0.79, "neighbours_at_the_top_Å": "O 1.83, O 1.89, O 2.34, O 2.45, Si 2.62, Ca 2.92", "next_site_eV": 0.48, "neighbours_there_Å": "O 1.87, O 1.97, O 2.01, Ca 2.78", "guest_moves_Å": 2.5, "film's_largest_move_Å": 1.1, "lesser_sites_passed": 1}, {"top_eV": 1.24, "neighbours_at_the_top_Å": "O 1.84, O 1.84, Ca 2.74", "next_site_eV": 0.85, "neighbours_there_Å": "O 1.92, O 1.94, O 1.97, Ca 2.78, Ca 3.42", "guest_moves_Å": 1.8, "film's_largest_move_Å": 1.1}], "film's_bonds_changed_at_the_end": {"broken": {"Ca–O": 9, "Mg–O": 1}, "made": {"Ca–O": 6, "Mg–O": 1}}, "lasting_change_in_the_film_eV": 0.01}}, "cell 2": {"search": "544 pulls and 32 bands met 163 sites and 39 converged saddles, in 16,323 force calls, of which the last 3,845 gained little or nothing.", "barrier_eV": {"r²SCAN": 1.42, "r²SCAN+rVV10": 1.45, "PBEsol": 1.27, "HSE06": 1.37, "DD-PBE0": 1.34}, "r²SCAN": {"lowest_site": {"film's_bonds_changed": {"broken": {"Ca–O": 1, "Mg–O": 1, "Si–O": 1}, "made": {"Mg–O": 2}}, "neighbours_Å": "O 2.06, O 2.07, O 2.11, O 2.18", "guest's_Bader_charge_e": 0.73, "cell's_moment_μB": 1.0, "guest's_Hirshfeld_moment_μB": 0.97, "highest_filled_level": {"over_the_film's_valence_edge_eV": 2.37, "share_on_the_guest": 0.88}, "film's_strain_energy_eV": 1.2, "atoms_within_3.6_Å_of_the_guest_xyz": "O -0.31 2.04 -0.11; O 1.03 0.41 -1.74; O -0.43 -2.02 0.44; O 0.20 0.26 2.15; Ca -0.80 -0.55 -2.61; Si 2.56 0.30 -1.17; O 2.89 -1.06 -0.43; Si -1.69 2.50 -0.76; O 2.73 1.61 -0.09; Si 0.08 1.88 2.58; O -1.92 1.54 -2.07; Si 1.37 -0.71 2.86; Si -1.06 -3.00 -0.68; Mg 1.28 3.14 0.05; O 1.46 -2.19 2.24; Mg 2.30 -2.61 0.47; O -0.53 -2.79 -2.18; O -2.89 2.10 0.33; O -3.46 -0.54 0.80"}, "highest_top": {"distance_from_the_lowest_site_Å": 2.9, "film's_bonds_changed_since_then": {"broken": {"Ca–O": 1}}, "neighbours_Å": "O 2.00, O 2.01, O 2.18, O 2.30, Ca 2.53, Ca 2.71", "guest's_Bader_charge_e": 0.69, "cell's_moment_μB": 1.0, "guest's_Hirshfeld_moment_μB": 0.92, "highest_filled_level": {"over_the_film's_valence_edge_eV": 2.16, "share_on_the_guest": 0.88}, "lowest_empty_level": {"over_the_film's_valence_edge_eV": 4.04, "share_on_the_guest": 0.61}, "film's_strain_energy_eV": 1.5, "atoms_within_3.6_Å_of_the_guest_xyz": "O 1.39 0.89 1.13; O -1.87 -0.64 -0.32; O 0.41 -1.90 0.99; O 0.39 0.46 -2.22; Ca 1.02 -1.82 -1.43; Mg 1.04 -0.62 2.33; O -0.12 2.67 -0.14; Ca -2.04 1.71 -0.49; Si 1.32 2.38 0.52; Si -2.35 -1.08 1.18; O -1.72 -0.25 2.36; O 2.86 -0.55 -1.23; Mg -2.21 -1.60 -2.10; Si -0.74 0.90 -3.27; Si -0.48 -3.25 1.22"}, "hops": [{"top_eV": 1.33, "neighbours_at_the_top_Å": "O 2.02, O 2.09, O 2.11, O 2.27, Ca 2.63, Ca 3.02", "next_site_eV": 1.17, "neighbours_there_Å": "O 2.02, O 2.04, O 2.15, O 2.17, Mg 2.54, Ca 2.73, Ca 2.77", "guest_moves_Å": 2.5, "film's_largest_move_Å": 0.4}, {"top_eV": 1.42, "neighbours_at_the_top_Å": "O 2.00, O 2.01, O 2.18, O 2.30, Ca 2.53, Ca 2.71", "next_site_eV": 0.17, "neighbours_there_Å": "O 1.83, O 1.89, O 2.11, Ca 3.18", "guest_moves_Å": 3.2, "film's_largest_move_Å": 2.3, "lesser_sites_passed": 4}, {"top_eV": 0.66, "top_is": "the highest point of a pull or a band, as no saddle converged", "neighbours_at_the_top_Å": "O 1.89, O 2.05, O 2.27, O 2.30", "next_site_eV": 0.2, "neighbours_there_Å": "O 1.96, O 1.97, O 2.05", "guest_moves_Å": 2.4, "film's_largest_move_Å": 2.0, "lesser_sites_passed": 2}, {"top_eV": 1.38, "neighbours_at_the_top_Å": "O 2.02, O 2.05, O 2.35, O 2.48, Si 2.55", "next_site_eV": 1.14, "neighbours_there_Å": "O 2.04, O 2.04, O 2.09, Ca 2.85", "guest_moves_Å": 2.8, "film's_largest_move_Å": 0.5, "lesser_sites_passed": 2}, {"top_eV": 1.33, "neighbours_at_the_top_Å": "O 1.95, O 1.96, Ca 2.88", "next_site_eV": 0.83, "neighbours_there_Å": "O 1.97, O 1.98, O 2.02, Ca 2.76, Ca 2.78", "guest_moves_Å": 1.3, "film's_largest_move_Å": 0.6, "lesser_sites_passed": 1}, {"top_eV": 1.37, "neighbours_at_the_top_Å": "O 2.02, O 2.04, O 2.27, O 2.29, Ca 2.77, Ca 2.93", "next_site_eV": 0.94, "neighbours_there_Å": "O 2.00, O 2.05, O 2.07, O 2.11, Mg 2.58, Ca 2.77", "guest_moves_Å": 1.4, "film's_largest_move_Å": 0.9}], "film's_bonds_changed_at_the_end": {"made": {"Mg–O": 1, "Si–O": 1}}, "lasting_change_in_the_film_eV": 0.11}}}, "run_times": ["further relaxations at one charge, in r²SCAN at the searches' cutoff, in our DFT code, 2 runs (111 atoms): 110 to 142 s each on one H200.", "a stretch of the search for hops, in r²SCAN at the searches' cutoff, in our DFT code, 3 runs (111 atoms): 38 to 4,235 s each on one H200.", "bands that could complete a lower chain, in r²SCAN at the searches' cutoff, in our DFT code (111 atoms): 88 s on one H100.", "single points in r²SCAN, with the search for lower states, in our DFT code, 8 runs (110 to 111 atoms): 36 to 508 s each on 8 vCPUs (AMD EPYC).", "single points in r²SCAN, then r²SCAN+rVV10, then PBEsol, with the search for lower states, in our DFT code, 6 runs (111 atoms): 148 to 231 s each on 8 vCPUs (AMD EPYC).", "single points in HSE06, then DD-PBE0, with the search for lower states, in our DFT code, 6 runs (111 atoms): 33 to 40 s each on one H200.", "relaxations of the film with the guest taken out, in r²SCAN at the searches' cutoff, in our DFT code, 2 runs (110 atoms): 157 to 192 s each on 4 vCPUs (AMD EPYC)."]}